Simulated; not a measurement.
{"formula": "BiGaSe3", "space_group": "Ama2", "property": "spin–orbit splittings at the band edges", "method": {"name": "r²SCAN with spin–orbit coupling", "program": "dft", "known_error": "In our tests on 11 semiconductors with no atom heavier than tellurium, r²SCAN's split-off energies were typically 5% under the measured ones (in Carrier and Wei, arXiv:cond-mat/0403409), while its gaps are usually too narrow, and its spin splittings have had only one test against measurement (Sakano et al., arXiv:1205.3005)."}, "notes": ["The bands, and so the gap, were made self-consistent with spin–orbit coupling, with no atom moved.", "Coordinates of k are in the reciprocal axes of the conventional cell.", "The remaining notes are on the crystal's structure and ground state.", "Without spin–orbit coupling, the gap in r²SCAN+rVV10 of a compound of Pb, Bi or Po can be far wider than the real one, as it is in PbTe and Bi₂Te₃.", "With spin–orbit coupling a gap in r²SCAN+rVV10 is usually too narrow, so it needn't be nearer the real one than the gap without."], "structure": {"cell": {"a": 4.016, "b": 22.256, "c": 6.473}, "sites": [["Bi", "4b", 0.25, 0.162, 0], ["Ga", "4b", 0.25, 0.3841, 0.0517], ["Se", "4b", 0.25, 0.0681, 0.7096], ["Se", "4b", 0.25, 0.2865, 0.2119], ["Se", "4b", 0.25, 0.4114, 0.6988]], "relaxed_in": "r²SCAN+rVV10", "starting_structure": "a calculated one from the Alexandria database"}, "values": {"r²SCAN_gap_without_the_coupling_eV": 1.57, "r²SCAN_gap_with_the_coupling_eV": 1.22, "valence_top_at": "near k = (0.17, 0, 0)", "conduction_bottom_at": "near k = (0.01, 1, 0)", "valence_spin_splitting_meV": 69, "conduction_spin_splitting_meV": 17, "conduction_spin_splitting_coefficient_α_eV_Å": 0.53}, "ground_state": {"method": "r²SCAN+rVV10", "program": "dft", "energy_above_hull_meV_per_atom": 35, "magnetic_order": "none"}, "notes_on_the_results": {"notes": ["Without the coupling, neither edge is a threefold level that lies clear of the other bands, so no split-off energy is given.", "Spins at the valence edge: the band's two branches lie 69 meV apart, with their spins along [0 1 0]. The edge is a valley away from the k-points at which time reversal makes them meet, so it has no Rashba coefficient. Of such points the band comes nearest to the edge at the zone-boundary point k = (0, 1, 0), 85 meV lower, near which its branches part by 2αk, with α of 0.21 eV Å along [0 1 0], 0.10 along [1 0 0], and next to nothing at right angles to both.", "Spins at the conduction edge: the band's two branches lie 17 meV apart. The edge lies 0.016 Å⁻¹ from the zone-boundary point k = (0, 1, 0), where time reversal makes them meet, and 4.6 meV lower than the band there. Near that point they part by 2αk, with a linear coefficient α of 0.53 eV Å along [1 0 0], 0.33 along [0 1 0], and next to nothing at right angles to both. The spins circle round the point at right angles to k, in Rashba's pattern. Their component along any one axis makes up at most 61% of their squared length, with each direction of k weighted by its splitting squared."]}, "run_times": {"this_property": ["r²SCAN single point, 2 runs (10 atoms): 8 s (36 k-points) and 46 s (144 k-points) on 4 vCPUs.", "r²SCAN single point with band energies, 2 runs (10 atoms, 36 k-points): 16 s (bands at 11 k-points) and 39 s (bands at 62 k-points) on 4 vCPUs (AMD EPYC).", "r²SCAN+SOC single point with band energies (10 atoms, 36 k-points, with a search for the band edges): 3.9 min on 16 vCPUs (AMD EPYC).", "Together these used 70 vCPU-minutes."]}}